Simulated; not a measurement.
{"formula": "Rb3Ca2Br2Cl5", "space_group": "I4/mmm", "property": "refractive index and optical absorption", "method": {"name": "r²SCAN+rVV10 by independent particles, moved to HSE06's gap, without excitons, local fields, phonons or spin–orbit coupling", "program": "dft", "known_error": "In our tests on 54 crystals with direct gaps over 1.2 eV, it missed the refractive index measured below the gap by 3% on average, while Abbe numbers were about a quarter too high, and absorption near the edge was often only half the measured."}, "notes": ["The onsets rest on HSE06's gap, which is too narrow in such halides, and leave out excitons, which lower a real edge and so take back part of that error. In our tests on five, that gap lay from 1.5 eV under the measured edge of absorption to 0.3 above it.", "The remaining notes are on the crystal's structure and ground state.", "The gap of a halide in r²SCAN+rVV10 is typically 25 to 35% too narrow, by our tests."], "caution": "Some of these results are doubtful; see the notes after them.", "structure": {"cell": {"a": 5.309, "c": 27.661}, "sites": [["Rb", "2a", 0, 0, 0], ["Rb", "4e", 0, 0, 0.1787], ["Ca", "4e", 0, 0, 0.4028], ["Br", "4e", 0, 0, 0.3003], ["Cl", "2b", 0, 0, 0.5], ["Cl", "8g", 0, 0.5, 0.0936]], "relaxed_in": "r²SCAN+rVV10", "starting_structure": "a calculated one from the Alexandria database"}, "values": {"refractive_index_at_long_wavelengths": 1.64, "electronic_permittivity": 2.68, "refractive_index_at_589_nm": 1.66, "refractive_index_at_589_nm_by_polarisation": {"across c": 1.65, "along c": 1.67}, "birefringence_at_long_wavelengths": 0.01, "birefringence_at_589_nm": 0.011, "abbe_number": 42, "onset_of_direct_absorption_at_1_per_μm_eV": 5.96, "onset_above_band_gap_eV": 0.07, "onset_of_direct_absorption_at_10_per_μm_eV": 6.69, "direct_absorption_at_589_nm_per_μm": 0, "efficiency_of_an_ideal_solar_cell_0.5_μm_thick_by_direct_absorption_percent": 0.0}, "ground_state": {"method": "r²SCAN+rVV10", "program": "dft", "energy_above_hull_meV_per_atom": 10, "magnetic_order": "none"}, "notes_on_the_results": {"notes": ["Every transition is moved up by 0.61 eV, which makes the least direct gap 5.92 eV, as in HSE06. The band gap in HSE06 is 5.89 eV, and without phonons nothing is absorbed between the two.", "The transition across r²SCAN+rVV10's least direct gap, at Γ, is allowed: its Kane energy 2|p|²/m is 3.20 eV, as a mean over polarisations (4.8 across c and 0.00 along c). That is summed over the 2 transitions within about 0.03 eV of the lowest.", "Some polarisation reaches 1 per μm at 5.94 eV, and at 6.12 eV all of them do, a spread of 0.19 eV. By axis, it is first reached at 5.94 eV across c and 6.12 eV along c.", "Up to 13 eV, the mean ε₂, smoothed by 0.1 eV, has peaks of 3.3 at 7.9 eV, 3.4 at 8.6 eV and 3.9 at 10.2 eV.", "Spin–orbit coupling, which is left out, narrows the least direct gap by 0.16 eV, and may move the onsets by as much."]}, "run_times": {"this_property": ["HSE06 single point with band energies (12 atoms, 25 k-points, bands at 5 k-points): 24 s on 16 vCPUs (Intel Xeon).", "r²SCAN+rVV10 single point with independent-particle optics (12 atoms, 49 k-points, 126 bands, k·p interpolation between the k-points): 81 s on 4 vCPUs (Intel Xeon).", "r²SCAN+rVV10 single point with independent-particle optics (12 atoms, 49 k-points, 1 k-point for the optics, 47 empty bands): 55 s on 4 vCPUs (Intel Xeon).", "Together these used 15 vCPU-minutes."]}}